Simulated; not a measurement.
{"formula": "Sr2MgIn7", "space_group": "P-4m2", "property": "electric field gradients and quadrupole couplings", "method": {"name": "r²SCAN", "program": "dft", "known_error": "In our tests on 74 crystals, 83 quadrupole couplings of various elements lay typically 10% from the measured ones, and within 25% four times in five, though small ones can be far off."}, "notes": ["The gradients are for atoms at rest. Vzz is the tensor's principal value of largest size. A coupling is the size of eQVzz/h, for the isotope's tabulated quadrupole moment Q (Stone, IAEA, INDC(NDS)-0833, 2021). A site's number counts its element's sites in the structure's order.", "Spin–orbit coupling is left out, which can move the gradients at and beside In. In our tests it moved some heavy elements' by next to nothing, and Bi's in Bi₂Se₃ by over half."], "caution": "Some of these results are doubtful; see the notes after them.", "values": {"sites": {"Sr": {"Vzz_1e21_V_per_m2": 1.87, "asymmetry": 0.81, "isotope": "87Sr", "quadrupole_coupling_size_MHz": 13.8, "highest_NQR_line_MHz": 2.17}, "Mg": {"Vzz_1e21_V_per_m2": -1.16, "asymmetry": 0.0, "isotope": "25Mg", "quadrupole_coupling_size_MHz": 5.56, "highest_NQR_line_MHz": 1.67}, "In1": {"Vzz_1e21_V_per_m2": -3.22, "asymmetry": 0.0, "Vzz_axis": "along c", "isotope": "115In", "quadrupole_coupling_size_MHz": 60.1, "highest_NQR_line_MHz": 10.0}, "In2": {"Vzz_1e21_V_per_m2": -8.31, "asymmetry": 0.0, "Vzz_axis": "along c", "isotope": "115In", "quadrupole_coupling_size_MHz": 155, "highest_NQR_line_MHz": 25.9}, "In3": {"Vzz_1e21_V_per_m2": -9.51, "asymmetry": 0.0, "Vzz_axis": "along c", "isotope": "115In", "quadrupole_coupling_size_MHz": 177, "highest_NQR_line_MHz": 29.6}, "In4": {"Vzz_1e21_V_per_m2": -3.41, "asymmetry": 0.04, "Vzz_axis": "along c (towards a neighbouring In)", "isotope": "115In", "quadrupole_coupling_size_MHz": 63.7, "highest_NQR_line_MHz": 10.6}, "In5": {"Vzz_1e21_V_per_m2": 4.39, "asymmetry": 0.92, "Vzz_axis": "at right angles to c", "isotope": "115In", "quadrupole_coupling_size_MHz": 82.0, "highest_NQR_line_MHz": 12.7}}}, "structure": {"cell": {"a": 4.797, "c": 12.38}, "sites": [["Sr", "2g", 0, 0.5, 0.2523], ["Mg", "1a", 0, 0, 0], ["In", "1b", 0.5, 0.5, 0], ["In", "1c", 0.5, 0.5, 0.5], ["In", "1d", 0, 0, 0.5], ["In", "2g", 0, 0.5, 0.6385], ["In", "2g", 0, 0.5, 0.8635]], "relaxed_in": "r²SCAN", "starting_structure": "a calculated one from the Alexandria database"}, "ground_state": {"method": "r²SCAN", "program": "dft", "energy_above_hull_meV_per_atom": 4, "magnetic_order": "none"}, "notes_on_the_results": {"notes": ["By Löwdin's projections, In2's p orbital along the axis of Vzz holds 0.76 electrons, and the two across it 0.60 each on average; In3's p orbital along the axis of Vzz holds 0.77 electrons, and the two across it 0.60 each on average; In5's p orbital along the axis of Vzz holds 0.77 electrons, and the two across it 0.93 each on average. These counts move charge from anions to cations, so they compare only between sites with like neighbours, and to about 0.03 electron. In our tests an imbalance of under 0.2 electron followed the gradient poorly.", "At Sr and Mg, a coarser mesh of k-points may change the gradient by up to a quarter, or by 0.04 × 10²¹ V/m² where it is small.", "Where the asymmetry is near 1, Vzz's sign and axis say little."]}, "run_times": {"this_property": ["r²SCAN single point with electric field gradients, 2 runs (10 atoms): 16 s (726 k-points) and 22 s (1,440 k-points) on 16 vCPUs (AMD EPYC).", "r²SCAN single point (10 atoms, 324 k-points): 33 s on 4 vCPUs (AMD EPYC).", "Together these used 12 vCPU-minutes."]}}